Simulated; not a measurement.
{"formula": "PdTeS", "space_group": "P3m1", "property": "Bader charges", "method": {"name": "r²SCAN+rVV10, with Bader's analysis of the density", "program": "our DFT code", "known_error": "In our tests on over 100 crystals, our DFT code's and VASP's mean charges of an element differed by 0.01 e in the median, and by about 0.3 e at most, in perchlorates, where our DFT code's match a calculation with all the electrons."}, "notes": ["A Bader charge is not an oxidation state: in a salt it's usually smaller, and in an alloy it also counts how the atoms share the space.", "Our own script averages the atoms' charges, and gives any maximum of the density on a bond between two like atoms of a non-metal or metalloid to those atoms.", "Electrons between the atoms, as in an electride, count as an atom's unless the density has a maximum there.", "The values leave out spin–orbit coupling."], "structure": {"cell": {"a": 3.82, "c": 4.837}, "sites": [["Pd", "1a", 0, 0, 0], ["Te", "1b", "1/3", "2/3", 0.2992], ["S", "1c", "2/3", "1/3", 0.7559]], "relaxed_in": "r²SCAN+rVV10", "starting_structure": "a calculated one from the Alexandria database"}, "values": {"mean_charges_e": {"Pd": 0.11, "Te": 0.43, "S": -0.54}, "mean_basin_volumes_Å3": {"Pd": 16.5, "Te": 24.4, "S": 20.3}}, "ground_state": {"method": "r²SCAN+rVV10", "program": "our DFT code", "energy_above_hull_meV_per_atom": 54, "magnetic_order": "none"}, "run_times": {"this_property": ["Our DFT code, r²SCAN+rVV10 single point with Bader charges (3 atoms, 3,888 k-points): 13 s on 4 vCPUs (AMD EPYC)."]}}